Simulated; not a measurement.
{"formula": "LaMn3Rh4O12", "space_group": "Im-3", "property": "magnetic ground state among collinear orders", "method": {"name": "r²SCAN+U (U = 1.7 eV on Mn)", "program": "dft", "known_error": "On oxides and halides with a U in our tests, it told rightly whether a magnet has a net moment or is an antiferromagnet in 158 of 184, missed measured ordered moments by 0.3 μB on average, and gave an order to 10 of 11 that really have none. Its competing phases and elements may have used one too. Put on one zero, their energies agreed within 0.13 meV per atom in nine of ten, but about one magnetic run in fifty ended in another state."}, "notes": ["The moments are spins alone, and a site's is that within a sphere whose radius is about 0.4 of its atom's shortest bond.", "In our tests on oxides, the gap in r²SCAN with a U missed measured ones by 0.5 eV on average, and was about as often too wide as too narrow."], "caution": "Some of these results are doubtful; see the notes after them.", "structure": {"cell": {"a": 7.531}, "sites": [["La", "2a", 0, 0, 0], ["Mn", "6b", 0, 0.5, 0.5], ["Rh", "8c", 0.25, 0.25, 0.25], ["O", "24g", 0, 0.1722, 0.3127]], "relaxed_in": "r²SCAN+U (U = 1.7 eV on Mn)", "starting_structure": "a calculated one from the Open Quantum Materials Database"}, "values": {"magnetic_order": "antiferromagnetic", "kind_of_order_is_decided_in_this_method": true, "net_moment_μB_per_formula_unit": 0.0, "site_moments_μB": {"Mn": [3.38, -3.38], "O": [0.04, -0.04]}, "list_of_orders": [{"order": "the ground state's order (spins opposed in all of the Mn–Mn pairs at 3.77 Å)", "energy_meV_per_magnetic_atom": -9.8}, {"order": "spins opposed in 2/3 of the Mn–Mn pairs at 3.77 Å", "energy_meV_per_magnetic_atom": -7.8}, {"order": "spins opposed in 1/3 of the Mn–Mn pairs at 3.77 Å", "energy_meV_per_magnetic_atom": -3.8}, {"order": "parallel spins", "energy_meV_per_magnetic_atom": 0}]}, "ground_state": {"method": "r²SCAN+U", "program": "dft", "energy_above_hull_meV_per_atom": 0}, "notes_on_the_results": {"notes": ["By their coarse meshes of k-points, the list's energies can be several meV off.", "Spins are opposed in all of the Mn–Mn pairs at 3.77 Å and in none at 5.33 Å. The spins form alternating (111) layers, 2.2 Å apart.", "This is the lowest state found from four collinear starts. The list's distances and energies, per Mn, are from rougher runs with fewer k-points, on the structure relaxed from parallel spins. With the full k-points, and relaxed only where that promised a gain, this state lies 9.8 meV per Mn below parallel spins. Relaxing this order promised next to no gain, so its structure is the one to which the parallel start relaxed.", "The electrons with a U may settle in several states, and this is the lowest that a search found in this cell."]}}